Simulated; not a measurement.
{"formula": "Y10Ga3Si3", "space_group": "P-62m", "property": "electric field gradients and quadrupole couplings", "method": {"name": "r²SCAN", "program": "dft", "known_error": "In our tests on 74 crystals, none a known magnet or with a U, 83 quadrupole couplings lay typically 10% from the measured ones, but small ones can be far off, and in four salts with nearly degenerate d orbitals Fe's Mössbauer splittings were mostly 1.6 to 3 times too large."}, "notes": ["The gradients are for atoms at rest. Vzz is the tensor's principal value of largest size. A coupling is the size of eQVzz/h, for the isotope's tabulated quadrupole moment Q (Stone, IAEA, INDC(NDS)-0833, 2021). A site's number counts its element's sites in the structure's order.", "The gradients are those of the magnetic state, whose order, uneven filling of the orbitals or slight distortion can give a site a gradient or an asymmetry that the structure's symmetry forbids. Where it makes a site's atoms differ, the largest is given. An NQR line leaves out the hyperfine field of that order, which would split it."], "caution": "Some of these results are doubtful; see the notes after them.", "structure": {"cell": {"a": 8.502, "c": 6.554}, "sites": [["Y", "3f", 0.2442, 0, 0], ["Y", "3g", 0.7541, 0, 0.5], ["Y", "4h", "1/3", "2/3", 0.2482], ["Ga", "3f", 0.6014, 0, 0], ["Si", "3g", 0.395, 0, 0.5]], "relaxed_in": "r²SCAN", "starting_structure": "a calculated one, made by putting other elements into a structure from the Materials Project or the Crystallography Open Database and relaxing it with the learned potential PET-OMat"}, "values": {"sites": {"Y1": {"Vzz_1e21_V_per_m2": -7.17, "asymmetry": 0.59}, "Y2": {"Vzz_1e21_V_per_m2": -4.81, "asymmetry": 0.11}, "Y3": {"Vzz_1e21_V_per_m2": -2.39, "asymmetry": 0.0}, "Ga": {"Vzz_1e21_V_per_m2": 7.98, "asymmetry": 0.01, "Vzz_axis": "along c", "isotope": "69Ga", "quadrupole_coupling_size_MHz": 33.0, "highest_NQR_line_MHz": 16.5}, "Si": {"Vzz_1e21_V_per_m2": 3.37, "asymmetry": 0.23}}}, "ground_state": {"method": "r²SCAN", "program": "dft", "energy_above_hull_meV_per_atom": 10, "magnetic_order": "ferrimagnetic", "kind_of_order_is_decided_in_this_method": false}, "notes_on_the_results": {"notes": ["By Löwdin's projections, Ga's p orbital along the axis of Vzz holds 0.84 electrons, and the two across it 0.98 each on average. These counts move charge from anions to cations, so they compare only between sites with like neighbours, and to about 0.03 electron. In our tests an imbalance of under 0.2 electron followed the gradient poorly.", "At Y1, Y2, Y3 and Si, a coarser mesh of k-points may change the gradient by up to a quarter, or by 0.04 × 10²¹ V/m² where it is small.", "The remaining notes are on the crystal's structure and ground state.", "The magnetic order is undecided, since the lowest states are too close to rank with confidence. DFT often gives a metal weak moments that the real one lacks, so this one's may not be real."]}, "run_times": {"this_property": ["r²SCAN single point with electric field gradients, 2 runs (16 atoms, spin-polarised): 54 s (288 k-points) and 1.8 min (640 k-points) on 16 vCPUs (AMD EPYC).", "r²SCAN single point (16 atoms, 288 k-points, spin-polarised): 39 s on 16 vCPUs (AMD EPYC).", "Together these used 53 vCPU-minutes."]}}